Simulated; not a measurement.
{"material": "amorphous Al₅₆Nb₄₄ oxide", "family": "amorphous high-κ oxides", "design": {"base": "Al", "second": "Nb", "second_percent": 44, "third": null, "third_percent": 0, "fourth": null, "fourth_percent": 0, "nitrogen": 0}, "nominal_atomic_percent": {"Al": 19.05, "Nb": 14.97, "O": 65.99}, "method": "One cell of this glass, which learned potentials quenched from the melt and DFT then relaxed. One cell's values scatter about the glass's. Springs kept the hot anions from pairing. So fast a quench leaves more disorder than a real glass has, and the composition may really crystallise or unmix. VASP then calculated the cells in r²SCAN+rVV10 at one k-point, without spin. A cell counts as relaxed if no force is over 0.15 eV/Å. A learned potential proposes how the ions follow a strain or a field, and directions in which it slides are pinned. That can leave one cell's modulus a fifth too high. The moduli are Voigt's averages, an upper bound. Neighbours are counted within 1.32 times the cation's usual distance to its three nearest anions, and their means are over the cations. The mean bond length averages each kind of bond's median. The formation energy is from the elements' crystals and molecules, whose runs had their own cutoff and k-meshes, with no correction. The electrons' responses are plain r²SCAN's. The spectrum is of independent electrons on a finer mesh, with the empty bands raised by HSE06's shift. Tauc's line is fitted where α is 30,000 to 200,000 per cm, and no gap is given where it ends well below the cells' lowest transitions. The index is at 633 nm, from ε∞ in a finite field, with that spectrum's dispersion.", "check_against_measurements": {"summary": "Against measurements on dense films and bulk glasses of oxides and oxynitrides, this method's mean error, and its root-mean-square error in a change, were: density 1% low and 5% (45 cases); Young's modulus 18% low and 21% (29 cases); index 1% high and 3% (34 cases); dielectric constant κ 3% low and 37% (76 cases); Tauc gap 13% low and 23% (31 cases, and 1 with no value). Over amorphous materials of all sorts, they were 1% high and 2% for 50 bond lengths, and 1% high and 13% for 53 coordination numbers. No formation energy or thermal conductivity was compared.", "properties": {"density": {"bar": "met", "least_change_taken_as_resolved": "12%"}, "Young's modulus": {"bar": "missed, with an error in a change of 21% (23% among films), against a bar of 11% and 64% for predicting no change", "least_change_taken_as_resolved": "26%"}, "refractive index": {"bar": "missed, with an error in a change of 4.1% among films, against a bar of 3.5% and 19% for predicting no change", "least_change_taken_as_resolved": "7%"}, "dielectric constant κ": {"bar": "missed, with an error in a change of 37% (45% among films), against a bar of 15% and 90% for predicting no change", "least_change_taken_as_resolved": "57%"}, "Tauc gap": {"bar": "missed, with an error in a change of 23%, against a bar of 9% and 39% for predicting no change", "least_change_taken_as_resolved": "26%"}, "mean bond length": {"bar": "missed, with an error in a change of 2.7% among films, against a bar of 2% and 22% for predicting no change", "least_change_taken_as_resolved": "4%"}, "mean coordination number": {"bar": "missed, with an error in a change of 13% (15% among films), against a bar of 10% and 69% for predicting no change", "least_change_taken_as_resolved": "17%"}}}, "atoms_in_the_cell": {"Al": 19, "Nb": 15, "O": 66}, "density_g_per_cm3": 4.131, "youngs_modulus_gpa": 121.31, "mean_coordination": 5.147, "mean_bond_length_angstrom": 1.901, "formation_energy_ev_per_atom": -3.022, "static_dielectric_constant": 13.653, "refractive_index": 1.981, "tauc_gap_ev": 4.324, "bulk_modulus_gpa": 104.668, "shear_modulus_gpa": 46.414, "electronic_dielectric_constant": 3.775, "hse06_gap_between_levels_at_gamma_ev": 4.156, "failures": [], "structure_from_the_learned_potential": {"cubic_cell_side_angstrom": 10.635, "positions_angstrom": {"Al": [[7.835, 5.036, 5.046], [9.016, 4.714, 9.796], [3.442, 4.791, 1.318], [1.58, 9.031, 6.729], [7.378, 7.843, 3.877], [4.875, 5.73, 4.252], [3.358, 4.02, 6.469], [0.695, 0.775, 8.032], [4.439, 7.02, 7.132], [4.3, 1.979, 8.141], [0.559, 0.206, 4.811], [7.948, 5.23, 2.074], [6.41, 4.433, 7.849], [1.508, 1.025, 2.444], [10.488, 7.992, 4.294], [2.939, 1.518, 5.484], [5.703, 2.784, 4.438], [1.064, 8.987, 10.072], [8.104, 10.473, 4.648]], "Nb": [[8.293, 1.245, 9.666], [9.09, 7.265, 7.311], [4.606, 9.074, 4.913], [3.465, 7.72, 1.731], [0.793, 2.997, 10.566], [0.155, 6.513, 0.892], [0.364, 4.704, 4.328], [8.644, 2.238, 6.339], [7.539, 1.915, 2.428], [6.027, 6.104, 10.185], [9.79, 9.601, 1.695], [2.398, 5.766, 9.358], [6.531, 9.965, 7.566], [6.749, 9.18, 0.608], [4.554, 1.572, 1.068]], "O": [[2.328, 4.774, 7.858], [8.882, 8.768, 4.461], [7.311, 1.995, 4.652], [0.69, 2.348, 1.649], [9.7, 0.448, 8.879], [1.867, 4.155, 5.187], [0.356, 5.122, 2.495], [3.547, 8.683, 3.32], [8.413, 10.279, 0.451], [4.925, 3.552, 7.66], [10.231, 2.217, 7.173], [6.757, 10.396, 9.418], [2.181, 6.226, 1.101], [0.116, 6.391, 4.946], [7.178, 4.593, 9.492], [4.151, 5.658, 5.904], [1.394, 0.291, 6.433], [7.995, 6.576, 5.943], [9.574, 0.872, 5.09], [3.011, 0.774, 1.623], [0.409, 10.342, 0.562], [6.186, 4.501, 4.311], [7.533, 3.993, 6.559], [1.753, 1.425, 4.16], [6.978, 7.706, 9.997], [7.639, 2.05, 8.126], [0.988, 9.099, 4.96], [4.208, 5.531, 10.434], [0.153, 7.939, 7.051], [9.38, 2.934, 10.094], [6.448, 5.441, 1.228], [0.279, 4.897, 10.135], [4.008, 0.134, 5.061], [8.358, 3.554, 2.454], [7.077, 1.929, 0.617], [8.099, 8.675, 7.883], [5.554, 10.413, 1.252], [2.884, 2.251, 7.106], [5.134, 0.56, 7.503], [5.745, 6.083, 8.105], [10.054, 8.188, 0.24], [3.25, 8.323, 6.199], [5.703, 1.853, 2.888], [1.054, 7.144, 9.72], [4.373, 1.744, 9.884], [6.49, 9.577, 4.434], [5.109, 7.814, 0.897], [2.426, 3.957, 0.012], [9.361, 3.904, 4.987], [8.099, 6.143, 3.537], [8.424, 0.3, 2.841], [5.568, 8.493, 6.788], [7.667, 8.436, 2.083], [1.408, 9.722, 8.515], [10.595, 7.824, 2.508], [9.002, 5.69, 0.727], [3.9, 5.822, 2.75], [0.295, 10.488, 2.993], [9.19, 5.839, 8.455], [1.321, 1.783, 9.348], [4.214, 3.289, 1.687], [4.122, 2.874, 5.09], [3.388, 7.106, 8.563], [5.679, 7.29, 4.239], [2.445, 8.746, 0.629], [7.718, 0.233, 6.42]]}}, "structure_relaxed_by_dft": {"cubic_cell_side_angstrom": 10.599, "positions_angstrom": {"Al": [[7.807, 5.02, 5.028], [8.978, 4.696, 9.768], [3.425, 4.769, 1.318], [1.587, 8.994, 6.711], [7.356, 7.832, 3.843], [4.857, 5.714, 4.232], [3.347, 4.007, 6.446], [0.708, 0.791, 7.997], [4.429, 6.998, 7.116], [4.275, 1.971, 8.117], [0.574, 0.199, 4.79], [7.915, 5.212, 2.064], [6.39, 4.4, 7.838], [1.508, 1.016, 2.428], [10.456, 7.95, 4.29], [2.917, 1.503, 5.48], [5.675, 2.769, 4.416], [1.044, 8.969, 10.033], [8.086, 10.445, 4.636]], "Nb": [[8.266, 1.242, 9.64], [9.062, 7.246, 7.296], [4.592, 9.041, 4.883], [3.455, 7.695, 1.712], [0.786, 2.983, 10.558], [0.154, 6.496, 0.888], [0.361, 4.669, 4.305], [8.621, 2.233, 6.316], [7.519, 1.907, 2.426], [5.993, 6.092, 10.153], [9.758, 9.572, 1.701], [2.388, 5.748, 9.318], [6.512, 9.935, 7.536], [6.733, 9.153, 0.58], [4.555, 1.562, 1.067]], "O": [[2.313, 4.775, 7.812], [8.862, 8.739, 4.452], [7.29, 1.987, 4.613], [0.669, 2.351, 1.681], [9.663, 0.445, 8.831], [1.866, 4.144, 5.166], [0.349, 5.11, 2.472], [3.521, 8.654, 3.304], [8.388, 10.28, 0.45], [4.897, 3.543, 7.639], [10.201, 2.237, 7.162], [6.715, 10.341, 9.397], [2.165, 6.203, 1.105], [0.108, 6.35, 4.935], [7.156, 4.556, 9.472], [4.146, 5.642, 5.884], [1.42, 0.301, 6.4], [7.975, 6.552, 5.931], [9.561, 0.865, 5.084], [3.003, 0.765, 1.607], [0.404, 10.329, 0.556], [6.166, 4.485, 4.283], [7.494, 3.973, 6.531], [1.754, 1.426, 4.14], [6.982, 7.67, 9.944], [7.58, 2.034, 8.107], [0.99, 9.059, 4.953], [4.177, 5.509, 10.399], [0.169, 7.896, 7.032], [9.348, 2.915, 10.082], [6.414, 5.41, 1.228], [0.266, 4.877, 10.107], [4.003, 0.135, 5.044], [8.344, 3.546, 2.431], [6.999, 1.919, 0.621], [8.088, 8.681, 7.85], [5.518, 10.346, 1.257], [2.852, 2.25, 7.096], [5.106, 0.554, 7.474], [5.736, 6.054, 8.085], [10.008, 8.184, 0.226], [3.248, 8.285, 6.177], [5.676, 1.819, 2.884], [1.039, 7.12, 9.687], [4.355, 1.745, 9.851], [6.482, 9.55, 4.413], [5.1, 7.779, 0.853], [2.415, 3.947, 0.011], [9.32, 3.876, 4.968], [8.079, 6.127, 3.523], [8.421, 0.298, 2.839], [5.558, 8.462, 6.769], [7.677, 8.417, 2.065], [1.408, 9.695, 8.474], [10.561, 7.795, 2.502], [8.958, 5.69, 0.718], [3.884, 5.816, 2.739], [0.312, 10.433, 2.99], [9.16, 5.804, 8.42], [1.312, 1.771, 9.337], [4.196, 3.275, 1.697], [4.104, 2.861, 5.084], [3.386, 7.106, 8.549], [5.669, 7.268, 4.215], [2.425, 8.72, 0.62], [7.686, 0.264, 6.389]]}}, "run_times": ["melt and quench on the learned potential PET-MAD-S 1.6 (with VASP's single points, to correct its pressure), 6 runs (100 atoms): 3,961 to 5,962 s each on 4 vCPUs (Intel Xeon).", "r²SCAN+rVV10 relaxation in VASP, 6 runs (100 atoms): 253 to 2,005 s each on 16 vCPUs (AMD EPYC, Intel Xeon).", "r²SCAN response to a field in VASP, 4 runs (100 atoms): 1,147 to 3,046 s each on 16 vCPUs (AMD EPYC, Intel Xeon).", "r²SCAN+rVV10 force constants in VASP, 4 runs (100 atoms): 424 to 751 s each on 16 vCPUs (AMD EPYC, Intel Xeon).", "r²SCAN+rVV10 elastic constants in VASP, 6 runs (100 atoms): 616 to 2,523 s each on 16 vCPUs (AMD EPYC, Intel Xeon).", "HSE06 levels in VASP, 4 runs (100 atoms): 127 to 232 s each on 16 vCPUs (AMD EPYC, Intel Xeon).", "r²SCAN optical spectrum in VASP, 4 runs (100 atoms): 659 to 996 s each on 16 vCPUs (AMD EPYC)."]}